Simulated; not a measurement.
{"formula": "CeZn2", "space_group": "Imma", "property": "plasma frequency and Fermi velocity", "method": {"name": "r²SCAN", "program": "The DFT code and BoltzTraP2 26.3.1", "known_error": "In our tests on 28 metals, its plasma frequencies missed the measured ones by 13% in the median and were mostly too high, most of all in the magnets Fe and FeSn, at 1.7 and 2.6 times the measured."}, "notes": ["BoltzTraP2 interpolated the bands from 15445 irreducible k-points. The sums over the Fermi surface are at 300 K, without spin–orbit coupling, averaged over magnetic domains. The plasma frequency is Drude's, unscreened. All electrons are taken to have one mean free path λ, which isn't calculated. Correlations that make electrons heavier are left out.", "These are the figures of the magnetic order that is given, and can change much with that order.", "Where Ce's 4f states lie at the Fermi level, their correlation can make the real velocity and plasma frequency far lower.", "The remaining notes are on the crystal's structure and ground state.", "r²SCAN leaves the 4f electron of trivalent Ce at the Fermi level, which can make an insulator a metal. A partly filled 4f shell has several states in r²SCAN, and a calculation can end in one that is up to 0.1 eV per atom above the lowest.", "r²SCAN can give a metal moments that are too large, or that the real one lacks, and can choose the wrong order."], "caution": "The crystal's structure or ground state is in some doubt; see the notes after the results.", "structure": {"cell": {"a": 4.617, "b": 7.463, "c": 7.379}, "sites": [["Ce", "4e", 0, 0.25, 0.0453], ["Zn", "8h", 0, 0.0633, 0.6638]], "relaxed_in": "r²SCAN", "starting_structure": "a measured one from the Crystallography Open Database"}, "values": {"plasma_frequency_eV": 2.66, "rms_fermi_velocity_1e5_m_per_s": 2.35, "resistivity_times_mean_free_path_1e-16_ohm_m2": 18.2, "lowest_plasma_frequency_eV": 2.57, "highest_plasma_frequency_eV": 2.71, "resistivity_times_mean_free_path_along_best_axis_1e-16_ohm_m2": 17.4, "resistivity_times_mean_free_path_along_worst_axis_1e-16_ohm_m2": 20.0}, "ground_state": {"method": "r²SCAN", "program": "dft", "energy_above_hull_meV_per_atom": 0, "magnetic_order": "antiferromagnetic", "kind_of_order_is_decided_in_this_method": false}, "notes_on_the_results": {"notes": ["The plasma frequency is 2.71 eV along b, 2.71 along c and 2.57 along a, with a root mean square of 2.66. On their own k-mesh, these sums have 1.04 states per eV and atom at the Fermi level.", "The resistivity times λ is 17.4 × 10⁻¹⁶ Ω m² along b, 17.5 along c and 20.0 along a, with a harmonic mean of 18.2.", "The remaining notes are on the crystal's structure and ground state.", "The magnetic order is undecided, since the lowest states are too close to rank with confidence.", "In its magnetic order, a distortion strains the crystal by up to 0.3%, which is averaged out in the structure that is given."]}, "run_times": {"this_property": ["r²SCAN single point with band energies, 31 runs (12 atoms, 384 k-points, spin-polarised): from 5.4 min (bands at 94 k-points) to 17 min (bands at 920 k-points) on 16 vCPUs, summing to 4.1 h.", "BoltzTraP2, band interpolation and Boltzmann transport, 4 runs (12 atoms): from 3 s (18 bands, 94 irreducible k-points) to 20 s (20 bands, 1,840 irreducible k-points) on 4 vCPUs (AMD EPYC), summing to 33 s.", "BoltzTraP2, band interpolation and Boltzmann transport, 2 runs (12 atoms, 20 bands): 89 s (5,468 irreducible k-points) and 16 min (15,445 irreducible k-points) on 32 vCPUs (AMD EPYC).", "Together these used 75 vCPU-hours."]}}